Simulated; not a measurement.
{"formula": "Mg5Rh6Si", "space_group": "Cmmm", "property": "electric field gradients and quadrupole couplings", "method": {"name": "r²SCAN", "program": "dft", "known_error": "In our tests on 74 crystals, 83 quadrupole couplings of various elements lay typically 10% from the measured ones, and within 25% four times in five, though small ones can be far off."}, "notes": ["The gradients are for atoms at rest. Vzz is the tensor's principal value of largest size. A coupling is the size of eQVzz/h, for the isotope's tabulated quadrupole moment Q (Stone, IAEA, INDC(NDS)-0833, 2021). A site's number counts its element's sites in the structure's order."], "caution": "Some of these results are doubtful; see the notes after them.", "values": {"sites": {"Mg1": {"Vzz_1e21_V_per_m2": -0.46, "asymmetry": 0.51, "Vzz_axis": "along b", "isotope": "25Mg", "quadrupole_coupling_size_MHz": 2.22, "highest_NQR_line_MHz": 0.635}, "Mg2": {"Vzz_1e21_V_per_m2": -0.23, "asymmetry": 0.44, "Vzz_axis": "along a", "isotope": "25Mg", "quadrupole_coupling_size_MHz": 1.12, "highest_NQR_line_MHz": 0.325}, "Mg3": {"Vzz_1e21_V_per_m2": 0.23, "asymmetry": 0.29, "Vzz_axis": "along b", "isotope": "25Mg", "quadrupole_coupling_size_MHz": 1.08, "highest_NQR_line_MHz": 0.32}, "Rh1": {"Vzz_1e21_V_per_m2": 1.39, "asymmetry": 0.33}, "Rh2": {"Vzz_1e21_V_per_m2": 0.97, "asymmetry": 0.68}, "Si": {"Vzz_1e21_V_per_m2": 1.02, "asymmetry": 0.77}}}, "structure": {"cell": {"a": 4.318, "b": 12.912, "c": 6.119}, "sites": [["Mg", "2a", 0, 0, 0], ["Mg", "4i", 0, 0.3323, 0], ["Mg", "4j", 0, 0.3283, 0.5], ["Rh", "4l", 0, 0.5, 0.2685], ["Rh", "8n", 0, 0.1579, 0.2598], ["Si", "2d", 0, 0, 0.5]], "relaxed_in": "r²SCAN", "starting_structure": "a calculated one from the Alexandria database"}, "ground_state": {"method": "r²SCAN", "program": "dft", "energy_above_hull_meV_per_atom": 0, "magnetic_order": "none"}, "notes_on_the_results": {"notes": ["At Mg3, a coarser mesh of k-points changes the gradient by 5%.", "At Rh1, Rh2 and Si, a coarser mesh of k-points may change the gradient by up to a quarter, or by 0.04 × 10²¹ V/m² where it is small."]}, "run_times": {"this_property": ["r²SCAN single point with electric field gradients, 2 runs (12 atoms): 5 s (540 k-points) and 13 s (1,050 k-points) on 16 vCPUs (AMD EPYC)."]}}